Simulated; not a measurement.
{"material": "amorphous Al₄₀Ta₃₅Hf₂₅ oxide", "family": "amorphous high-κ oxides", "design": {"base": "Al", "second": "Hf", "second_percent": 25, "third": "Ta", "third_percent": 35, "fourth": null, "fourth_percent": 0, "nitrogen": 0}, "nominal_atomic_percent": {"Al": 13.45, "Hf": 8.4, "O": 66.39, "Ta": 11.76}, "method": "One cell of this glass, which learned potentials quenched from the melt and DFT then relaxed. One cell's values scatter about the glass's. Springs kept the hot anions from pairing. So fast a quench leaves more disorder than a real glass has, and the composition may really crystallise or unmix. VASP then calculated the cells in r²SCAN+rVV10 at one k-point, without spin. A cell counts as relaxed if no force is over 0.15 eV/Å. A learned potential proposes how the ions follow a strain or a field, and directions in which it slides are pinned. That can leave one cell's modulus a fifth too high. The moduli are Voigt's averages, an upper bound. Neighbours are counted within 1.32 times the cation's usual distance to its three nearest anions, and their means are over the cations. The mean bond length averages each kind of bond's median. The formation energy is from the elements' crystals and molecules, whose runs had their own cutoff and k-meshes, with no correction. The electrons' responses are plain r²SCAN's. The spectrum is of independent electrons on a finer mesh, with the empty bands raised by HSE06's shift. Tauc's line is fitted where α is 30,000 to 200,000 per cm, and no gap is given where it ends well below the cells' lowest transitions. The index is at 633 nm, from ε∞ in a finite field, with that spectrum's dispersion.", "check_against_measurements": {"summary": "Against measurements on dense films and bulk glasses of oxides and oxynitrides, this method's mean error, and its root-mean-square error in a change, were: density 1% low and 5% (45 cases); Young's modulus 18% low and 21% (29 cases); index 1% high and 3% (34 cases); dielectric constant κ 3% low and 37% (76 cases); Tauc gap 13% low and 23% (31 cases, and 1 with no value). Over amorphous materials of all sorts, they were 1% high and 2% for 50 bond lengths, and 1% high and 13% for 53 coordination numbers. No formation energy or thermal conductivity was compared.", "properties": {"density": {"bar": "met", "least_change_taken_as_resolved": "12%"}, "Young's modulus": {"bar": "missed, with an error in a change of 21% (23% among films), against a bar of 11% and 64% for predicting no change", "least_change_taken_as_resolved": "26%"}, "refractive index": {"bar": "missed, with an error in a change of 4.1% among films, against a bar of 3.5% and 19% for predicting no change", "least_change_taken_as_resolved": "7%"}, "dielectric constant κ": {"bar": "missed, with an error in a change of 37% (45% among films), against a bar of 15% and 90% for predicting no change", "least_change_taken_as_resolved": "57%"}, "Tauc gap": {"bar": "missed, with an error in a change of 23%, against a bar of 9% and 39% for predicting no change", "least_change_taken_as_resolved": "26%"}, "mean bond length": {"bar": "missed, with an error in a change of 2.7% among films, against a bar of 2% and 22% for predicting no change", "least_change_taken_as_resolved": "4%"}, "mean coordination number": {"bar": "missed, with an error in a change of 13% (15% among films), against a bar of 10% and 69% for predicting no change", "least_change_taken_as_resolved": "17%"}}}, "atoms_in_the_cell": {"Al": 14, "Hf": 9, "O": 69, "Ta": 12}, "density_g_per_cm3": 7.189, "youngs_modulus_gpa": 142.472, "mean_coordination": 5.686, "mean_bond_length_angstrom": 1.973, "formation_energy_ev_per_atom": -3.275, "static_dielectric_constant": 14.834, "refractive_index": 2.014, "tauc_gap_ev": 4.81, "bulk_modulus_gpa": 113.742, "shear_modulus_gpa": 55.169, "electronic_dielectric_constant": 3.931, "hse06_gap_between_levels_at_gamma_ev": 4.768, "failures": [], "structure_from_the_learned_potential": {"cubic_cell_side_angstrom": 10.77, "positions_angstrom": {"Al": [[7.451, 5.194, 2.226], [10.478, 8.519, 2.353], [4.734, 8.585, 7.213], [2.033, 1.363, 2.835], [8.932, 2.216, 0.224], [2.451, 4.422, 3.575], [4.433, 10.464, 9.108], [6.049, 8.029, 10.279], [3.339, 9.01, 3.625], [5.37, 4.87, 5.926], [3.629, 2.94, 8.063], [7.75, 8.295, 7.737], [5.107, 0.021, 1.235], [8.066, 6.251, 10.189]], "Hf": [[5.921, 7.546, 4.675], [0.402, 10.765, 5.12], [8.448, 4.621, 5.387], [4.833, 6.137, 1.853], [9.438, 2.38, 3.259], [0.296, 7.556, 4.998], [1.421, 8.932, 7.971], [5.256, 2.775, 3.363], [2.495, 8.989, 0.305]], "O": [[6.269, 6.53, 0.345], [7.621, 7.88, 9.467], [1.882, 1.3, 1.058], [2.645, 5.526, 8.792], [8.925, 0.591, 4.545], [8.232, 9.959, 7.52], [10.348, 1.822, 9.922], [0.082, 9.126, 6.322], [10.409, 1.001, 6.906], [4.976, 8.731, 9.117], [3.748, 9.835, 1.839], [6.024, 4.144, 1.855], [9.83, 3.03, 5.194], [3.137, 7.884, 7.36], [7.293, 2.346, 3.692], [9.109, 4.221, 7.382], [2.181, 5.414, 5.056], [9.764, 5.985, 9.466], [1.51, 3.958, 10.731], [4.374, 9.256, 5.185], [1.708, 2.406, 8.212], [2.089, 10.448, 6.609], [4.469, 7.658, 3.194], [9.719, 3.35, 1.362], [4.825, 1.851, 1.557], [8.297, 1.902, 8.242], [3.467, 2.384, 9.817], [6.239, 9.337, 0.675], [1.71, 7.672, 9.755], [2.7, 10.207, 9.447], [2.545, 0.01, 4.02], [3.952, 4.402, 7.052], [3.073, 2.714, 3.354], [5.324, 1.01, 4.626], [4.807, 4.373, 4.327], [0.772, 6.113, 0.797], [8.833, 1.045, 1.633], [6.676, 3.676, 6.496], [8.312, 0.088, 10.106], [7.268, 2.825, 10.513], [10.752, 9.906, 9.007], [7.286, 5.128, 9.077], [0.928, 4.58, 7.154], [1.018, 9.128, 1.464], [4.678, 10.39, 7.364], [4.268, 4.613, 0.037], [10.382, 6.857, 3.024], [1.564, 2.044, 5.487], [6.6, 0.121, 2.365], [9.004, 8.784, 1.453], [1.992, 8.077, 4.265], [0.701, 4.177, 3.081], [3.941, 1.888, 6.712], [6.579, 6.476, 3.001], [6.877, 5.861, 5.432], [8.692, 4.531, 3.331], [5.438, 3.006, 8.744], [9.006, 7.251, 7.24], [6.329, 8.105, 6.765], [4.501, 6.485, 5.937], [0.344, 1.252, 3.354], [3.653, 7.24, 0.515], [7.07, 9.231, 4.425], [9.942, 5.852, 5.481], [0.956, 7.0, 7.096], [8.636, 5.719, 1.04], [10.409, 9.254, 3.932], [3.051, 5.294, 2.17], [5.242, 0.641, 10.314]], "Ta": [[9.38, 0.277, 8.423], [2.765, 5.959, 6.771], [10.414, 5.223, 1.946], [10.156, 5.87, 7.686], [7.962, 10.187, 1.0], [5.222, 2.967, 10.746], [7.278, 3.456, 8.307], [1.513, 2.225, 10.237], [3.68, 0.338, 5.805], [0.445, 2.798, 6.643], [2.441, 5.802, 10.582], [7.111, 0.291, 4.201]]}}, "structure_relaxed_by_dft": {"cubic_cell_side_angstrom": 10.67, "positions_angstrom": {"Al": [[7.541, 5.096, 2.21], [10.666, 7.977, 1.886], [4.648, 8.49, 7.553], [1.989, 1.603, 2.923], [8.755, 1.928, 0.21], [2.512, 4.539, 3.526], [4.069, 0.43, 8.747], [5.96, 7.972, 10.258], [3.539, 9.121, 3.435], [5.198, 4.757, 5.834], [3.369, 3.29, 8.248], [7.633, 8.26, 7.652], [5.165, 0.092, 1.161], [8.035, 6.236, 10.117]], "Hf": [[5.888, 7.367, 4.719], [0.81, 10.055, 4.55], [8.236, 4.362, 5.25], [4.849, 6.033, 1.907], [9.311, 2.251, 3.309], [0.352, 7.16, 4.753], [1.297, 8.875, 7.723], [5.298, 2.862, 3.379], [2.721, 9.011, 0.087]], "O": [[6.301, 6.523, 0.473], [7.491, 7.839, 9.369], [1.746, 1.419, 1.183], [2.753, 5.16, 8.739], [8.365, 0.683, 4.453], [8.008, 9.945, 7.38], [10.211, 1.651, 9.803], [0.082, 8.88, 6.014], [10.454, 0.974, 6.985], [4.69, 8.62, 9.299], [3.831, 9.771, 1.711], [6.057, 4.104, 1.776], [9.863, 2.929, 5.199], [3.069, 7.8, 7.261], [7.254, 2.956, 3.941], [8.806, 4.184, 7.261], [1.998, 5.696, 4.882], [9.672, 5.938, 9.308], [1.171, 4.141, 0.2], [4.712, 9.583, 4.805], [1.515, 2.605, 8.316], [2.15, 10.181, 6.328], [4.489, 7.584, 3.222], [9.695, 3.044, 1.284], [4.912, 1.827, 1.655], [8.107, 1.856, 8.192], [3.245, 2.518, 9.96], [6.267, 9.341, 0.665], [1.898, 7.538, 9.565], [2.521, 10.27, 9.15], [2.745, 0.215, 3.869], [3.674, 4.169, 6.682], [3.15, 2.859, 3.302], [5.254, 1.349, 4.829], [4.63, 4.613, 4.083], [0.677, 6.4, 0.75], [8.701, 0.922, 1.782], [6.381, 3.534, 6.481], [8.285, 0.111, 10.17], [7.157, 2.734, 10.435], [10.443, 9.545, 8.823], [7.192, 5.087, 9.083], [0.848, 4.513, 6.909], [1.211, 9.032, 1.244], [4.641, 10.226, 7.256], [4.198, 4.656, 0.222], [10.548, 6.469, 2.915], [2.087, 2.032, 5.587], [6.487, 0.016, 2.561], [9.08, 8.434, 1.159], [2.036, 8.441, 4.138], [0.84, 3.901, 3.01], [3.761, 1.666, 7.467], [6.637, 6.316, 3.053], [6.759, 5.693, 5.482], [8.914, 4.44, 3.176], [5.209, 3.281, 8.796], [8.868, 7.227, 7.13], [6.126, 7.97, 6.831], [4.385, 6.357, 5.945], [0.355, 1.14, 3.51], [3.715, 7.21, 0.559], [7.268, 8.814, 4.49], [9.699, 5.758, 5.366], [0.901, 6.882, 7.049], [8.687, 5.524, 0.962], [10.313, 8.812, 3.511], [2.843, 5.473, 2.076], [5.072, 0.783, 10.153]], "Ta": [[9.262, 0.268, 8.314], [2.665, 5.893, 6.751], [10.499, 4.873, 1.726], [9.942, 5.78, 7.504], [8.026, 9.912, 1.136], [5.175, 3.014, 0.085], [7.108, 3.444, 8.258], [1.308, 2.343, 10.308], [3.649, 0.565, 5.829], [0.627, 2.641, 6.505], [2.396, 5.912, 10.574], [6.713, 10.575, 4.426]]}}, "run_times": ["melt and quench on the learned potential PET-MAD-S 1.6 (with VASP's single points, to correct its pressure), 6 runs (96 to 104 atoms): 4,913 to 7,340 s each on 4 vCPUs (AMD EPYC).", "r²SCAN+rVV10 relaxation in VASP, 6 runs (96 to 104 atoms): 397 to 1,496 s each on 16 vCPUs (AMD EPYC, Intel Xeon).", "r²SCAN response to a field in VASP, 4 runs (98 to 104 atoms): 1,043 to 2,300 s each on 16 vCPUs (AMD EPYC, Intel Xeon).", "r²SCAN+rVV10 force constants in VASP, 4 runs (98 to 104 atoms): 430 to 864 s each on 16 vCPUs (AMD EPYC, Intel Xeon).", "r²SCAN+rVV10 elastic constants in VASP, 6 runs (96 to 104 atoms): 739 to 1,585 s each on 16 vCPUs (AMD EPYC, Intel Xeon).", "HSE06 levels in VASP, 4 runs (98 to 104 atoms): 124 to 201 s each on 16 vCPUs (AMD EPYC, Intel Xeon).", "r²SCAN optical spectrum in VASP, 4 runs (98 to 104 atoms): 492 to 1,005 s each on 16 vCPUs (AMD EPYC, Intel Xeon)."]}